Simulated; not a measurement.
{"formula": "Y4CoAl", "space_group": "F-43m", "property": "electric field gradients and quadrupole couplings", "method": {"name": "r²SCAN", "program": "dft", "known_error": "In our tests on 74 crystals, none a known magnet or with a U, 83 quadrupole couplings lay typically 10% from the measured ones, but small ones can be far off, and in four salts with nearly degenerate d orbitals Fe's Mössbauer splittings were mostly 1.6 to 3 times too large."}, "notes": ["The gradients are for atoms at rest. Vzz is the tensor's principal value of largest size. A coupling is the size of eQVzz/h, for the isotope's tabulated quadrupole moment Q (Stone, IAEA, INDC(NDS)-0833, 2021). A site's number counts its element's sites in the structure's order.", "The gradients are those of the magnetic state, whose order, uneven filling of the orbitals or slight distortion can give a site a gradient or an asymmetry that the structure's symmetry forbids. Where it makes a site's atoms differ, the largest is given. An NQR line leaves out the hyperfine field of that order, which would split it.", "The remaining notes are on the crystal's structure and ground state.", "r²SCAN puts the magnetic metals Cr, Fe and Co too low in energy beside many of their compounds, so one that has been made can seem unstable, most of all where that element is among its competing phases.", "r²SCAN can give a metal moments that are too large, or that the real one lacks, and can choose the wrong order."], "caution": "Some of these results are doubtful; see the notes after them.", "values": {"sites": {"Y1": {"Vzz_1e21_V_per_m2": -2.37, "asymmetry": 0.0}, "Y2": {"Vzz_1e21_V_per_m2": 1.52, "asymmetry": 0.18}, "Y3": {"Vzz_1e21_V_per_m2": -2.4, "asymmetry": 0.16}, "Co": {"Vzz_1e21_V_per_m2": 4.62, "asymmetry": 0.0, "isotope": "59Co", "quadrupole_coupling_size_MHz": 46.9, "highest_NQR_line_MHz": 10.1}, "Al": {"Vzz_1e21_V_per_m2": 1.07, "asymmetry": 0.0, "Vzz_axis": "along ⟨111⟩", "isotope": "27Al", "quadrupole_coupling_size_MHz": 3.8, "highest_NQR_line_MHz": 1.14}}}, "structure": {"cell": {"a": 13.371}, "sites": [["Y", "16e", 0.0999, 0.0999, 0.0999], ["Y", "24f", 0.3109, 0, 0], ["Y", "24g", 0.5585, 0.25, 0.25], ["Co", "16e", 0.8907, 0.8907, 0.8907], ["Al", "16e", 0.327, 0.327, 0.327]], "relaxed_in": "r²SCAN", "starting_structure": "a calculated one from the Open Quantum Materials Database"}, "ground_state": {"method": "r²SCAN", "program": "dft", "energy_above_hull_meV_per_atom": 16, "magnetic_order": "ferrimagnetic", "kind_of_order_is_decided_in_this_method": false}, "notes_on_the_results": {"notes": ["Among the atoms of Al, Vzz lies along 4 different directions.", "By Löwdin's projections, Al's p orbital along the axis of Vzz holds 0.76 electrons, and the two across it 0.88 each on average. These counts move charge from anions to cations, so they compare only between sites with like neighbours, and to about 0.03 electron. In our tests an imbalance of under 0.2 electron followed the gradient poorly.", "At Y1, Y2, Y3 and Co, a coarser mesh of k-points may change the gradient by up to a quarter, or by 0.04 × 10²¹ V/m² where it is small.", "The remaining notes are on the crystal's structure and ground state.", "The magnetic order is undecided, since the lowest states are too close to rank with confidence."]}, "run_times": {"this_property": ["r²SCAN single point with electric field gradients, 2 runs (24 atoms, spin-polarised): 2.2 min (6×6×6 k-mesh) and 2.7 min (7×7×7 k-mesh) on 16 vCPUs (Intel Xeon).", "r²SCAN single point (24 atoms, 6×6×6 k-mesh, spin-polarised): 58 s on 16 vCPUs (AMD EPYC).", "Together these used 94 vCPU-minutes."]}}